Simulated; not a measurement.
{"formula": "CrCo2InC", "space_group": "P4/mmm", "property": "plasma frequency and Fermi velocity", "method": {"name": "r²SCAN", "program": "The DFT code and BoltzTraP2 26.3.1", "known_error": "In our tests on 28 metals, its plasma frequencies missed the measured ones by 13% in the median and were mostly too high, most of all in the magnets Fe and FeSn, at 1.7 and 2.6 times the measured."}, "notes": ["BoltzTraP2 interpolated the bands from 320 irreducible k-points. The sums over the Fermi surface are at 300 K, without spin–orbit coupling. The plasma frequency is Drude's, unscreened. All electrons are taken to have one mean free path λ, which isn't calculated. Correlations that make electrons heavier are left out.", "These are the figures of the magnetic order that is given, and can change much with that order.", "The remaining notes are on the crystal's structure and ground state.", "r²SCAN puts the magnetic metals Cr, Fe and Co too low in energy beside many of their compounds, so one that has been made can seem unstable, most of all where that element is among its competing phases.", "r²SCAN can give a metal moments that are too large, or that the real one lacks, and can choose the wrong order."], "values": {"plasma_frequency_eV": 3.57, "rms_fermi_velocity_1e5_m_per_s": 3.12, "resistivity_times_mean_free_path_1e-16_ohm_m2": 13.4, "lowest_plasma_frequency_eV": 3.1, "highest_plasma_frequency_eV": 4.36, "resistivity_times_mean_free_path_along_best_axis_1e-16_ohm_m2": 9.31, "resistivity_times_mean_free_path_along_worst_axis_1e-16_ohm_m2": 17.2, "spin_polarisation_of_current_percent": -3}, "structure": {"cell": {"a": 3.89, "c": 3.899}, "sites": [["Cr", "1a", 0, 0, 0], ["Co", "2e", 0, 0.5, 0.5], ["In", "1c", 0.5, 0.5, 0], ["C", "1b", 0, 0, 0.5]], "relaxed_in": "r²SCAN", "starting_structure": "a calculated one from the Alexandria database"}, "ground_state": {"method": "r²SCAN", "program": "dft", "energy_above_hull_meV_per_atom": 102, "magnetic_order": "ferromagnetic"}, "notes_on_the_results": {"notes": ["The plasma frequency is 3.10 eV in the ab plane and 4.36 along c, with a root mean square of 3.57.", "The resistivity times λ is 17.2 × 10⁻¹⁶ Ω m² in the ab plane and 9.31 along c, with a harmonic mean of 13.4.", "The mean plasma frequency is 2.49 eV for the majority spin and 2.56 eV for the minority spin, which add in squares. In these sums the two spins have 0.28 and 0.32 states per eV and atom, with root-mean-square velocities of 3.18 and 3.06 × 10⁵ m/s. With one relaxation time, the current's spin polarisation is 3%, in favour of the minority spin."]}, "run_times": {"this_property": ["r²SCAN single point with band energies (5 atoms, 1,458 k-points, bands at 128 k-points, spin-polarised): 33 s on 4 vCPUs (Intel Xeon).", "r²SCAN single point with band energies, 2 runs (5 atoms, 1,458 k-points, bands at 320 k-points, spin-polarised): 7 to 16 s each on 16 vCPUs.", "BoltzTraP2, band interpolation and Boltzmann transport, 2 runs (5 atoms, 7 bands): 6 s (320 irreducible k-points) and 11 s (128 irreducible k-points) on 4 vCPUs.", "Together these used 9.5 vCPU-minutes."]}}